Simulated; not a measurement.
{"formula": "Cs2Se2", "space_group": "Pbam", "property": "effective masses", "method": {"name": "r²SCAN+rVV10 without spin–orbit coupling or phonons, as the bare bands' conductivity masses, averaged over each edge's carriers at 300 K", "program": "The DFT code and BoltzTraP2 26.3.1", "known_error": "In our tests against HSE06 with spin–orbit coupling, r²SCAN's mean masses were 8% off for the electrons of 12 semiconductors and 13% off for the holes of nine, which were mostly too light."}, "notes": ["A carrier's mass is the harmonic mean over directions.", "The distance to the next band is the least at one k-point, among the states within 0.1 eV of the edge.", "Coordinates of k are in the reciprocal axes of the conventional cell.", "The remaining notes are on the crystal's structure and ground state.", "The gap in r²SCAN+rVV10 is typically 20 to 30% too narrow, by our tests."], "caution": "The crystal's structure or ground state is in some doubt; see the notes after the results.", "values": {"electron_mass_mₑ": 1.3, "electron_masses_by_direction_mₑ": {"along a": 1.0, "along c": 1.5, "along b": 1.8}, "electron_density_of_states_mass_mₑ": 2.2, "effective_density_of_conduction_states_at_300_K_per_cm3": 8.1e+19, "conduction_bottom_at": "near k = (0.2, 0, 0)", "distance_to_the_next_conduction_band_eV": 0.23, "hole_mass_mₑ": 1.1, "hole_masses_by_direction_mₑ": {"along c": 0.48, "along a": 3.0, "along b": 5.0}, "hole_density_of_states_mass_mₑ": 1.6, "effective_density_of_valence_states_at_300_K_per_cm3": 5.1e+19, "valence_top_at": "Γ", "distance_to_the_next_valence_band_eV": 0.0}, "structure": {"cell": {"a": 5.838, "b": 10.995, "c": 4.616}, "sites": [["Cs", "4g", 0.1679, 0.1401, 0], ["Se", "4h", 0.1262, 0.4131, 0.5]], "relaxed_in": "r²SCAN+rVV10", "starting_structure": "a calculated one from the Alexandria database"}, "ground_state": {"method": "r²SCAN+rVV10", "program": "dft", "energy_above_hull_meV_per_atom": 0, "magnetic_order": "none"}, "notes_on_the_results": {"notes": ["The remaining notes are on the crystal's structure and ground state.", "Only estimates put some other structures of this formula higher, so one may still be lower. They rest partly on stored DFT results in the DFT code's r²SCAN, shifted by a fit to the scale of the DFT code's r²SCAN+rVV10, and partly on a structure that a learned potential relaxed, and DFT didn't."]}, "run_times": {"this_property": ["r²SCAN+rVV10 single point with band energies, 2 runs (8 atoms, 36 k-points): 7 s (bands at 1 k-point) and 11 s (bands at 42 k-points) on 4 vCPUs.", "r²SCAN+rVV10 single point with band energies, 5 runs (8 atoms, 36 k-points): from 6 s (bands at 220 k-points) to 19 s (bands at 320 k-points) on 16 vCPUs, summing to 47 s.", "BoltzTraP2, band interpolation and Boltzmann transport (8 atoms, 6 bands, 739 irreducible k-points): 18 s on 4 vCPUs (Intel Xeon).", "Together these used 15 vCPU-minutes."]}}